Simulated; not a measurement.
{"formula": "Cd2SeS", "space_group": "P3m1", "property": "point defect", "of": {"defect": "interstitial H"}, "method": {"name": "r²SCAN+rVV10 supercell at one k-point, searched from several starting structures in PBEsol, corrected for its size, and set against HSE06's band edges", "program": "VASP 6.6.1, with our DFT code for the band edges and the permittivity, and pydefect 0.10.1 for the correction", "known_error": "Hydrogen's levels were 0.07 eV from measured ones on average in eight semiconductors; formation energies were 0.5 eV off for Schottky and Frenkel pairs, nearly all in halides, and a like calculation of neutral oxygen vacancies was 0.8 eV off."}, "notes": ["Charges from +1 to −1 were calculated, in a supercell of 48 atoms whose images lie 10.9 Å apart. There, at one mean-value k-point, away from Γ, VASP relaxed eleven defect structures with PBEsol, and then, with r²SCAN+rVV10, the best at each charge that the defect held. A relaxation stops, often at its first step in the second functional, once it is predicted to gain under 4 meV more in the first or 8 meV in the second, and that gain is counted. One that runs out of steps may have up to 50 meV left. The size correction (after Kumagai and Oba) uses a static permittivity of 9.1 to 9.6 by axis.", "H₂ is taken as no richer than at 1000 K and 1 bar, and all else is at 0 K. Steam and hydrogen's other gaseous compounds are counted only as solids at 0 K, so in a crystal that hydrogen reduces easily the true formation energy is higher.", "The remaining notes are on the crystal's structure and ground state.", "The gap in r²SCAN+rVV10 is typically 20 to 30% too narrow, by our tests."], "caution": "Some of these results are doubtful; see the notes after them.", "values": {"host_band_gap_eV": 1.73, "stable_charges": [1, -1], "further_charges_may_be_stable": true, "transition_levels": [{"charges": "+1/-1", "above_valence_band_eV": 1.68, "below_conduction_band_eV": 0.05}], "formation_energy_with_fermi_level_at_valence_band_top_eV": {"+1": 0.4, "-1": 3.76}, "formation_energy_with_fermi_level_in_mid_gap_eV": 1.26, "growth_for_these_energies": {"favours_the_defect": "most", "chemical_potentials_from_elements_at_0_K_eV": {"H": -0.71}, "in_equilibrium_with": ["H₂ gas at 1000 K and 1 bar"]}}, "structure": {"cell": {"a": 4.227, "c": 6.896}, "sites": [["Cd", "1a", 0, 0, 0], ["Cd", "1b", "1/3", "2/3", 0.4787], ["Se", "1a", 0, 0, 0.6162], ["S", "1b", "1/3", "2/3", 0.111]], "relaxed_in": "r²SCAN+rVV10", "starting_structure": "a calculated one from the Materials Project"}, "ground_state": {"method": "r²SCAN+rVV10", "program": "our DFT code", "energy_above_hull_meV_per_atom": 7, "magnetic_order": "none"}, "notes_on_the_results": {"notes": ["Aligned by the mean electrostatic potential, HSE06's valence-band top lies 0.30 eV below r²SCAN+rVV10's, and its conduction-band bottom 0.25 eV above r²SCAN+rVV10's, whose gap is 1.18 eV with the supercell's settings. Unless it is said below, a deep level stays put while those edges move, so its depth changes by that edge's shift.", "The level (+1/−1) takes more than one electron at once, but there the charge 0 lies 0.03 eV higher by a hydrogen-like estimate, so near that a negative U isn't shown.", "At a charge of +1, it has 1 S at 1.35 Å, and one Cd atom has moved 1.0 Å away from it. At a charge of −1, it has 3 Cd at 2.06 to 2.23 Å.", "The level (+1/−1) lies so near the conduction-band bottom that the charge −1 may not be stable. Only its likeliest places were calculated, so a lower one may have been missed. Only the nearest neighbours are listed, so longer bonds may be left out."]}, "run_times": {"this_property": ["Our DFT code, r²SCAN single point, 2 runs (4 atoms): 7 s (144 k-points) and 11 s (450 k-points) on 4 vCPUs (AMD EPYC).", "Our DFT code, r²SCAN single point with band energies, 3 runs (4 atoms): from 7 s (144 k-points, bands at 3 k-points) to 11 s (240 k-points, bands at 4 k-points) on 4 vCPUs (AMD EPYC), summing to 28 s.", "Our DFT code, HSE06 single point (4 atoms, 196 k-points): 14 s on 16 vCPUs (AMD EPYC).", "Our DFT code, r²SCAN DFPT Γ-point phonons, permittivity and Born charges with their ground state (4 atoms, 243 k-points, further k-points of its own for the field's response): 39 s on 16 vCPUs (AMD EPYC).", "pydefect, finite-size charge corrections, 11 runs: 3 s each on 4 vCPUs (AMD EPYC), summing to 33 s.", "Its runs, timed or not, include those on the perfect crystal, and any on an element, but not those behind its hull of competing phases."]}}